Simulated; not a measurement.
{"formula": "CsLaCdS3", "space_group": "Cmcm", "property": "band gap", "method": {"name": "HSE06, without phonons or spin–orbit coupling, but for the values that name the coupling", "program": "dft", "known_error": "In our tests on 150 semiconductors to which it gave 1 to 4 eV, HSE06 missed the measured gap by 0.3 eV on average, and was up to about 1 eV too narrow in ionic ones."}, "values": {"band_gap_eV": 3.64, "gap_type": "direct", "valence_top_at": "Γ", "conduction_bottom_at": "Γ", "least_direct_gap_eV": 3.64, "band_gap_with_spin_orbit_eV": 3.61}, "structure": {"cell": {"a": 4.307, "b": 15.179, "c": 11.197}, "sites": [["Cs", "4c", 0, 0.2604, 0.25], ["La", "4a", 0, 0, 0], ["Cd", "4c", 0, 0.5414, 0.25], ["S", "4c", 0, 0.944, 0.25], ["S", "8f", 0, 0.3786, 0.5558]], "relaxed_in": "r²SCAN+rVV10", "starting_structure": "a calculated one from the Open Quantum Materials Database"}, "ground_state": {"method": "r²SCAN+rVV10", "program": "dft", "energy_above_hull_meV_per_atom": 6, "band_gap_eV": 3.07, "magnetic_order": "none"}, "notes_on_the_results": {"notes": ["The gap with spin–orbit coupling is HSE06's, less the 0.03 eV that the coupling takes from the gap in r²SCAN on this structure.", "The remaining notes are on the crystal's structure and ground state.", "The crystal's relaxation began in space group Pnma with 24 atoms in the primitive cell, and ended within 0.03 Å of the higher symmetry of space group Cmcm."]}, "run_times": {"this_property": ["HSE06 single point with band energies (12 atoms, 20 k-points, bands at 6 k-points): 17 s on 16 vCPUs (Intel Xeon).", "r²SCAN single point, 2 runs (12 atoms): 5 s (24 k-points) and 9 s (120 k-points) on 4 vCPUs (AMD EPYC).", "r²SCAN single point with band energies (12 atoms, 24 k-points, bands at 52 k-points): 9 s on 16 vCPUs (Intel Xeon).", "r²SCAN single point with band energies, 2 runs (12 atoms, 24 k-points): 7 s (bands at 14 k-points) and 7 s (bands at 11 k-points) on 4 vCPUs (AMD EPYC).", "r²SCAN+SOC single point with band energies (12 atoms, 24 k-points, with a search for the band edges over many further k-points): 10 s on 16 vCPUs (AMD EPYC).", "Together these used 11 vCPU-minutes.", "Of these, the runs added for a study of the band edges with spin–orbit coupling (methods run: r²SCAN, r²SCAN+SOC) used 6.9 vCPU-minutes.", "A calculation may also rest on runs that weren't added for it."]}}